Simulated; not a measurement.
{"series": "A molecule breaks one of a surface atom's bonds (the etchant: HX; the proton's relay: none; the surface: Si(111), with one H on each top Si atom; the site: 1; the bond: to *Si (a back bond); the atom's end groups: X₂; the atom's bonds to the solid: 2; the earlier steps: 1 × HX)", "what_changes": "the halogen X", "about": "These values are gathered from the members' own records, and the series may have further members that aren't given here. A pair of members is compared in the methods that have both. The methods disagree on it if two put it in opposite orders, each by more than any stated margin, and it's otherwise too close to tell if one is within that margin. Signs are counted likewise. A percentage is null where the mean size is within the margin. Agreement between methods doesn't show that they're right.", "quantities": [{"quantity": "the barrier from the lowest earlier minimum on the surface to the saddle, in eV", "methods_and_checks": ["Plane-wave PAW DFT on slabs in the DFT code, with no zero-point terms. A learned potential proposed the structures, r²SCAN+rVV10 converged them, and any other method is a single point on those. Where 17 saddles from the same search were set against experiments, mostly for small molecules on silicon and metals, r²SCAN+rVV10's energy from the gas was off by 0.38 eV on average (70% of their mean size), and too low in 16. Against seven measured activation energies of eliminations from silanes, halodisilanes and germanes in the gas, r²SCAN+rVV10 with zero-point terms was off by 0.18 eV on average (8%), and missed our mark on the changes between like reactions (0.28 eV off, or about 100% of their mean size). On those molecules ωB97M-V (7%) and CCSD(T) (5%) met our marks. The highest step of one atom's removal didn't predict the measured activation energies of eight whole etches of Si and SiO₂, and missed our mark. Three of those, all by halogens or their atoms, had a stage for which no path to a stable product was found, and the other five were off by 0.8 eV on average (about 80%). RPBE has no dispersion term, so can put a state that dispersion binds, as it does a large adsorbed molecule, far too high. The methods' agreement is therefore also counted without it. A value “on a cluster” is a hybrid's on the slab, corrected to the named method on a cluster that is cut from it, and so isn't independent of that hybrid's."], "members": [{"member": "F", "r²SCAN+rVV10": 1.18, "CCSD(T) on a cluster": 1.62, "HSE06-D3(BJ)": 1.41, "rev-vdW-DF2": 1.23, "RPBE": 1.46, "ωB97M-V": 1.49}, {"member": "Cl", "r²SCAN+rVV10": 1.7, "CCSD(T) on a cluster": 2.06, "HSE06-D3(BJ)": 1.88, "rev-vdW-DF2": 1.63, "RPBE": 2.0, "ωB97M-V": 2.01}], "agreement": {"margin": 0.03, "all methods but CCSD(T) on a cluster and RPBE": {"on_each_member's_sign": {"agree": 2, "disagree": 0}, "on_each_pair's_order": {"agree": 1, "disagree": 0}}, "all methods": {"on_each_member's_sign": {"agree": 2, "disagree": 0}, "on_each_pair's_order": {"agree": 1, "disagree": 0}}, "HSE06-D3(BJ) against r²SCAN+rVV10": {"on_each_member's_sign": {"agree": 2, "disagree": 0}, "on_each_pair's_order": {"agree": 1, "disagree": 0}, "mean_difference": 0.205, "mean_absolute_difference_as_percent_of_the_mean_size": 14.2, "mean_absolute_difference_in_changes_between_members_as_percent_of_their_mean_size": 9.6}, "rev-vdW-DF2 against r²SCAN+rVV10": {"on_each_member's_sign": {"agree": 2, "disagree": 0}, "on_each_pair's_order": {"agree": 1, "disagree": 0}, "mean_difference": -0.01, "mean_absolute_difference_as_percent_of_the_mean_size": 4.2, "mean_absolute_difference_in_changes_between_members_as_percent_of_their_mean_size": 23.1}, "ωB97M-V against r²SCAN+rVV10": {"on_each_member's_sign": {"agree": 2, "disagree": 0}, "on_each_pair's_order": {"agree": 1, "disagree": 0}, "mean_difference": 0.31, "mean_absolute_difference_as_percent_of_the_mean_size": 21.5, "mean_absolute_difference_in_changes_between_members_as_percent_of_their_mean_size": 0.0}, "CCSD(T) on a cluster against r²SCAN+rVV10": {"on_each_member's_sign": {"agree": 2, "disagree": 0}, "on_each_pair's_order": {"agree": 1, "disagree": 0}, "mean_difference": 0.4, "mean_absolute_difference_as_percent_of_the_mean_size": 27.8, "mean_absolute_difference_in_changes_between_members_as_percent_of_their_mean_size": 15.4}, "RPBE against r²SCAN+rVV10": {"on_each_member's_sign": {"agree": 2, "disagree": 0}, "on_each_pair's_order": {"agree": 1, "disagree": 0}, "mean_difference": 0.29, "mean_absolute_difference_as_percent_of_the_mean_size": 20.1, "mean_absolute_difference_in_changes_between_members_as_percent_of_their_mean_size": 3.8}}}, {"quantity": "the largest rise on the whole way from the reactants to the products, any desorption included, in eV", "methods_and_checks": ["Plane-wave PAW DFT on slabs in the DFT code, with no zero-point terms. A learned potential proposed the structures, r²SCAN+rVV10 converged them, and any other method is a single point on those. Where 17 saddles from the same search were set against experiments, mostly for small molecules on silicon and metals, r²SCAN+rVV10's energy from the gas was off by 0.38 eV on average (70% of their mean size), and too low in 16. Against seven measured activation energies of eliminations from silanes, halodisilanes and germanes in the gas, r²SCAN+rVV10 with zero-point terms was off by 0.18 eV on average (8%), and missed our mark on the changes between like reactions (0.28 eV off, or about 100% of their mean size). On those molecules ωB97M-V (7%) and CCSD(T) (5%) met our marks. The highest step of one atom's removal didn't predict the measured activation energies of eight whole etches of Si and SiO₂, and missed our mark. Three of those, all by halogens or their atoms, had a stage for which no path to a stable product was found, and the other five were off by 0.8 eV on average (about 80%). RPBE has no dispersion term, so can put a state that dispersion binds, as it does a large adsorbed molecule, far too high. The methods' agreement is therefore also counted without it. A value “on a cluster” is a hybrid's on the slab, corrected to the named method on a cluster that is cut from it, and so isn't independent of that hybrid's."], "members": [{"member": "F", "r²SCAN+rVV10": 1.18, "CCSD(T) on a cluster": 1.62, "HSE06-D3(BJ)": 1.41, "rev-vdW-DF2": 1.23, "RPBE": 1.46, "ωB97M-V": 1.49}, {"member": "Cl", "r²SCAN+rVV10": 1.7, "CCSD(T) on a cluster": 2.06, "HSE06-D3(BJ)": 1.88, "rev-vdW-DF2": 1.63, "RPBE": 2.0, "ωB97M-V": 2.01}], "agreement": {"margin": 0.03, "all methods but CCSD(T) on a cluster and RPBE": {"on_each_member's_sign": {"agree": 2, "disagree": 0}, "on_each_pair's_order": {"agree": 1, "disagree": 0}}, "all methods": {"on_each_member's_sign": {"agree": 2, "disagree": 0}, "on_each_pair's_order": {"agree": 1, "disagree": 0}}, "HSE06-D3(BJ) against r²SCAN+rVV10": {"on_each_member's_sign": {"agree": 2, "disagree": 0}, "on_each_pair's_order": {"agree": 1, "disagree": 0}, "mean_difference": 0.205, "mean_absolute_difference_as_percent_of_the_mean_size": 14.2, "mean_absolute_difference_in_changes_between_members_as_percent_of_their_mean_size": 9.6}, "rev-vdW-DF2 against r²SCAN+rVV10": {"on_each_member's_sign": {"agree": 2, "disagree": 0}, "on_each_pair's_order": {"agree": 1, "disagree": 0}, "mean_difference": -0.01, "mean_absolute_difference_as_percent_of_the_mean_size": 4.2, "mean_absolute_difference_in_changes_between_members_as_percent_of_their_mean_size": 23.1}, "ωB97M-V against r²SCAN+rVV10": {"on_each_member's_sign": {"agree": 2, "disagree": 0}, "on_each_pair's_order": {"agree": 1, "disagree": 0}, "mean_difference": 0.31, "mean_absolute_difference_as_percent_of_the_mean_size": 21.5, "mean_absolute_difference_in_changes_between_members_as_percent_of_their_mean_size": 0.0}, "CCSD(T) on a cluster against r²SCAN+rVV10": {"on_each_member's_sign": {"agree": 2, "disagree": 0}, "on_each_pair's_order": {"agree": 1, "disagree": 0}, "mean_difference": 0.4, "mean_absolute_difference_as_percent_of_the_mean_size": 27.8, "mean_absolute_difference_in_changes_between_members_as_percent_of_their_mean_size": 15.4}, "RPBE against r²SCAN+rVV10": {"on_each_member's_sign": {"agree": 2, "disagree": 0}, "on_each_pair's_order": {"agree": 1, "disagree": 0}, "mean_difference": 0.29, "mean_absolute_difference_as_percent_of_the_mean_size": 20.1, "mean_absolute_difference_in_changes_between_members_as_percent_of_their_mean_size": 3.8}}}, {"quantity": "the saddle's energy from the gas, in eV", "methods_and_checks": ["Plane-wave PAW DFT on slabs in the DFT code, with no zero-point terms. A learned potential proposed the structures, r²SCAN+rVV10 converged them, and any other method is a single point on those. Where 17 saddles from the same search were set against experiments, mostly for small molecules on silicon and metals, r²SCAN+rVV10's energy from the gas was off by 0.38 eV on average (70% of their mean size), and too low in 16. Against seven measured activation energies of eliminations from silanes, halodisilanes and germanes in the gas, r²SCAN+rVV10 with zero-point terms was off by 0.18 eV on average (8%), and missed our mark on the changes between like reactions (0.28 eV off, or about 100% of their mean size). On those molecules ωB97M-V (7%) and CCSD(T) (5%) met our marks. The highest step of one atom's removal didn't predict the measured activation energies of eight whole etches of Si and SiO₂, and missed our mark. Three of those, all by halogens or their atoms, had a stage for which no path to a stable product was found, and the other five were off by 0.8 eV on average (about 80%). RPBE has no dispersion term, so can put a state that dispersion binds, as it does a large adsorbed molecule, far too high. The methods' agreement is therefore also counted without it. A value “on a cluster” is a hybrid's on the slab, corrected to the named method on a cluster that is cut from it, and so isn't independent of that hybrid's."], "members": [{"member": "F", "r²SCAN+rVV10": 0.9, "CCSD(T) on a cluster": 1.38, "HSE06-D3(BJ)": 1.17, "rev-vdW-DF2": 0.98, "RPBE": 1.39, "ωB97M-V": 1.24}, {"member": "Cl", "r²SCAN+rVV10": 1.5, "CCSD(T) on a cluster": 1.87, "HSE06-D3(BJ)": 1.63, "rev-vdW-DF2": 1.42, "RPBE": 2.02, "ωB97M-V": 1.81}], "agreement": {"margin": 0.03, "all methods but CCSD(T) on a cluster and RPBE": {"on_each_member's_sign": {"agree": 2, "disagree": 0}, "on_each_pair's_order": {"agree": 1, "disagree": 0}}, "all methods": {"on_each_member's_sign": {"agree": 2, "disagree": 0}, "on_each_pair's_order": {"agree": 1, "disagree": 0}}, "HSE06-D3(BJ) against r²SCAN+rVV10": {"on_each_member's_sign": {"agree": 2, "disagree": 0}, "on_each_pair's_order": {"agree": 1, "disagree": 0}, "mean_difference": 0.2, "mean_absolute_difference_as_percent_of_the_mean_size": 16.7, "mean_absolute_difference_in_changes_between_members_as_percent_of_their_mean_size": 23.3}, "rev-vdW-DF2 against r²SCAN+rVV10": {"on_each_member's_sign": {"agree": 2, "disagree": 0}, "on_each_pair's_order": {"agree": 1, "disagree": 0}, "mean_difference": 0.0, "mean_absolute_difference_as_percent_of_the_mean_size": 6.7, "mean_absolute_difference_in_changes_between_members_as_percent_of_their_mean_size": 26.7}, "ωB97M-V against r²SCAN+rVV10": {"on_each_member's_sign": {"agree": 2, "disagree": 0}, "on_each_pair's_order": {"agree": 1, "disagree": 0}, "mean_difference": 0.325, "mean_absolute_difference_as_percent_of_the_mean_size": 27.1, "mean_absolute_difference_in_changes_between_members_as_percent_of_their_mean_size": 5.0}, "CCSD(T) on a cluster against r²SCAN+rVV10": {"on_each_member's_sign": {"agree": 2, "disagree": 0}, "on_each_pair's_order": {"agree": 1, "disagree": 0}, "mean_difference": 0.425, "mean_absolute_difference_as_percent_of_the_mean_size": 35.4, "mean_absolute_difference_in_changes_between_members_as_percent_of_their_mean_size": 18.3}, "RPBE against r²SCAN+rVV10": {"on_each_member's_sign": {"agree": 2, "disagree": 0}, "on_each_pair's_order": {"agree": 1, "disagree": 0}, "mean_difference": 0.505, "mean_absolute_difference_as_percent_of_the_mean_size": 42.1, "mean_absolute_difference_in_changes_between_members_as_percent_of_their_mean_size": 5.0}}}, {"quantity": "the adsorption energy, in eV", "methods_and_checks": ["Plane-wave PAW DFT on slabs in the DFT code, with no zero-point terms. A learned potential proposed the structures, r²SCAN+rVV10 converged them, and any other method is a single point on those. Where 17 saddles from the same search were set against experiments, mostly for small molecules on silicon and metals, r²SCAN+rVV10's energy from the gas was off by 0.38 eV on average (70% of their mean size), and too low in 16. Against seven measured activation energies of eliminations from silanes, halodisilanes and germanes in the gas, r²SCAN+rVV10 with zero-point terms was off by 0.18 eV on average (8%), and missed our mark on the changes between like reactions (0.28 eV off, or about 100% of their mean size). On those molecules ωB97M-V (7%) and CCSD(T) (5%) met our marks. The highest step of one atom's removal didn't predict the measured activation energies of eight whole etches of Si and SiO₂, and missed our mark. Three of those, all by halogens or their atoms, had a stage for which no path to a stable product was found, and the other five were off by 0.8 eV on average (about 80%). RPBE has no dispersion term, so can put a state that dispersion binds, as it does a large adsorbed molecule, far too high. The methods' agreement is therefore also counted without it. A value “on a cluster” is a hybrid's on the slab, corrected to the named method on a cluster that is cut from it, and so isn't independent of that hybrid's."], "members": [{"member": "F", "r²SCAN+rVV10": -0.28, "CCSD(T) on a cluster": -0.24, "HSE06-D3(BJ)": -0.25, "rev-vdW-DF2": -0.25, "RPBE": -0.07, "ωB97M-V": -0.25}, {"member": "Cl", "r²SCAN+rVV10": -0.21, "CCSD(T) on a cluster": -0.19, "HSE06-D3(BJ)": -0.25, "rev-vdW-DF2": -0.21, "RPBE": 0.02, "ωB97M-V": -0.2}], "agreement": {"margin": 0.03, "all methods but CCSD(T) on a cluster and RPBE": {"on_each_member's_sign": {"agree": 2, "disagree": 0}, "on_each_pair's_order": {"agree": 0, "disagree": 0, "too_close_to_tell": 1}}, "all methods": {"on_each_member's_sign": {"agree": 1, "disagree": 0, "too_close_to_tell": 1}, "on_each_pair's_order": {"agree": 0, "disagree": 0, "too_close_to_tell": 1}}, "HSE06-D3(BJ) against r²SCAN+rVV10": {"on_each_member's_sign": {"agree": 2, "disagree": 0}, "on_each_pair's_order": {"agree": 0, "disagree": 0, "too_close_to_tell": 1}, "mean_difference": -0.005, "mean_absolute_difference_as_percent_of_the_mean_size": 14.3, "mean_absolute_difference_in_changes_between_members_as_percent_of_their_mean_size": 100.0}, "rev-vdW-DF2 against r²SCAN+rVV10": {"on_each_member's_sign": {"agree": 2, "disagree": 0}, "on_each_pair's_order": {"agree": 1, "disagree": 0}, "mean_difference": 0.015, "mean_absolute_difference_as_percent_of_the_mean_size": 6.1, "mean_absolute_difference_in_changes_between_members_as_percent_of_their_mean_size": 42.9}, "ωB97M-V against r²SCAN+rVV10": {"on_each_member's_sign": {"agree": 2, "disagree": 0}, "on_each_pair's_order": {"agree": 1, "disagree": 0}, "mean_difference": 0.02, "mean_absolute_difference_as_percent_of_the_mean_size": 8.2, "mean_absolute_difference_in_changes_between_members_as_percent_of_their_mean_size": 28.6}, "CCSD(T) on a cluster against r²SCAN+rVV10": {"on_each_member's_sign": {"agree": 2, "disagree": 0}, "on_each_pair's_order": {"agree": 1, "disagree": 0}, "mean_difference": 0.03, "mean_absolute_difference_as_percent_of_the_mean_size": 12.2, "mean_absolute_difference_in_changes_between_members_as_percent_of_their_mean_size": 28.6}, "RPBE against r²SCAN+rVV10": {"on_each_member's_sign": {"agree": 1, "disagree": 0, "too_close_to_tell": 1}, "on_each_pair's_order": {"agree": 1, "disagree": 0}, "mean_difference": 0.22, "mean_absolute_difference_as_percent_of_the_mean_size": 89.8, "mean_absolute_difference_in_changes_between_members_as_percent_of_their_mean_size": 28.6}}}, {"quantity": "the reaction energy, in eV", "methods_and_checks": ["Plane-wave PAW DFT on slabs in the DFT code, with no zero-point terms. A learned potential proposed the structures, r²SCAN+rVV10 converged them, and any other method is a single point on those. Where 17 saddles from the same search were set against experiments, mostly for small molecules on silicon and metals, r²SCAN+rVV10's energy from the gas was off by 0.38 eV on average (70% of their mean size), and too low in 16. Against seven measured activation energies of eliminations from silanes, halodisilanes and germanes in the gas, r²SCAN+rVV10 with zero-point terms was off by 0.18 eV on average (8%), and missed our mark on the changes between like reactions (0.28 eV off, or about 100% of their mean size). On those molecules ωB97M-V (7%) and CCSD(T) (5%) met our marks. The highest step of one atom's removal didn't predict the measured activation energies of eight whole etches of Si and SiO₂, and missed our mark. Three of those, all by halogens or their atoms, had a stage for which no path to a stable product was found, and the other five were off by 0.8 eV on average (about 80%). RPBE has no dispersion term, so can put a state that dispersion binds, as it does a large adsorbed molecule, far too high. The methods' agreement is therefore also counted without it. A value “on a cluster” is a hybrid's on the slab, corrected to the named method on a cluster that is cut from it, and so isn't independent of that hybrid's."], "members": [{"member": "F", "r²SCAN+rVV10": -1.24, "CCSD(T) on a cluster": -1.27, "HSE06-D3(BJ)": -1.03, "rev-vdW-DF2": -1.07, "RPBE": -0.73, "ωB97M-V": -1.3}, {"member": "Cl", "r²SCAN+rVV10": -0.46, "CCSD(T) on a cluster": -0.43, "HSE06-D3(BJ)": -0.36, "rev-vdW-DF2": -0.38, "RPBE": -0.02, "ωB97M-V": -0.55}], "agreement": {"margin": 0.03, "all methods but CCSD(T) on a cluster and RPBE": {"on_each_member's_sign": {"agree": 2, "disagree": 0}, "on_each_pair's_order": {"agree": 1, "disagree": 0}}, "all methods": {"on_each_member's_sign": {"agree": 1, "disagree": 0, "too_close_to_tell": 1}, "on_each_pair's_order": {"agree": 1, "disagree": 0}}, "HSE06-D3(BJ) against r²SCAN+rVV10": {"on_each_member's_sign": {"agree": 2, "disagree": 0}, "on_each_pair's_order": {"agree": 1, "disagree": 0}, "mean_difference": 0.155, "mean_absolute_difference_as_percent_of_the_mean_size": 18.2, "mean_absolute_difference_in_changes_between_members_as_percent_of_their_mean_size": 14.1}, "rev-vdW-DF2 against r²SCAN+rVV10": {"on_each_member's_sign": {"agree": 2, "disagree": 0}, "on_each_pair's_order": {"agree": 1, "disagree": 0}, "mean_difference": 0.125, "mean_absolute_difference_as_percent_of_the_mean_size": 14.7, "mean_absolute_difference_in_changes_between_members_as_percent_of_their_mean_size": 11.5}, "ωB97M-V against r²SCAN+rVV10": {"on_each_member's_sign": {"agree": 2, "disagree": 0}, "on_each_pair's_order": {"agree": 1, "disagree": 0}, "mean_difference": -0.075, "mean_absolute_difference_as_percent_of_the_mean_size": 8.8, "mean_absolute_difference_in_changes_between_members_as_percent_of_their_mean_size": 3.8}, "CCSD(T) on a cluster against r²SCAN+rVV10": {"on_each_member's_sign": {"agree": 2, "disagree": 0}, "on_each_pair's_order": {"agree": 1, "disagree": 0}, "mean_difference": 0.0, "mean_absolute_difference_as_percent_of_the_mean_size": 3.5, "mean_absolute_difference_in_changes_between_members_as_percent_of_their_mean_size": 7.7}, "RPBE against r²SCAN+rVV10": {"on_each_member's_sign": {"agree": 1, "disagree": 0, "too_close_to_tell": 1}, "on_each_pair's_order": {"agree": 1, "disagree": 0}, "mean_difference": 0.475, "mean_absolute_difference_as_percent_of_the_mean_size": 55.9, "mean_absolute_difference_in_changes_between_members_as_percent_of_their_mean_size": 9.0}}}]}